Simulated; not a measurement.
{"formula": "Sc2NbCo2", "space_group": "Immm", "property": "electric field gradients and quadrupole couplings", "method": {"name": "r²SCAN", "program": "dft", "known_error": "In our tests on 74 crystals, none a known magnet or with a U, 83 quadrupole couplings lay typically 10% from the measured ones, but small ones can be far off, and in four salts with nearly degenerate d orbitals Fe's Mössbauer splittings were mostly 1.6 to 3 times too large."}, "notes": ["The gradients are for atoms at rest. Vzz is the tensor's principal value of largest size. A coupling is the size of eQVzz/h, for the isotope's tabulated quadrupole moment Q (Stone, IAEA, INDC(NDS)-0833, 2021).", "The gradients are those of the magnetic state, whose order, uneven filling of the orbitals or slight distortion can give a site a gradient or an asymmetry that the structure's symmetry forbids. Where it makes a site's atoms differ, the largest is given. An NQR line leaves out the hyperfine field of that order, which would split it.", "The remaining notes are on the crystal's structure and ground state.", "r²SCAN puts the magnetic metals Cr, Fe and Co too low in energy beside many of their compounds, so one that has been made can seem unstable, most of all where that element is among its competing phases."], "caution": "Some of these results are doubtful; see the notes after them.", "values": {"sites": {"Sc": {"Vzz_1e21_V_per_m2": -2.55, "asymmetry": 0.62, "isotope": "45Sc", "quadrupole_coupling_size_MHz": 13.6, "highest_NQR_line_MHz": 2.79}, "Nb": {"Vzz_1e21_V_per_m2": 8.09, "asymmetry": 0.87, "Vzz_axis": "along c", "isotope": "93Nb", "quadrupole_coupling_size_MHz": 62.6, "highest_NQR_line_MHz": 9.75}, "Co": {"Vzz_1e21_V_per_m2": 0.64, "asymmetry": 0.82, "isotope": "59Co", "quadrupole_coupling_size_MHz": 6.48, "highest_NQR_line_MHz": 1.29}}}, "structure": {"cell": {"a": 3.828, "b": 5.221, "c": 8.44}, "sites": [["Sc", "4i", 0, 0, 0.294], ["Nb", "2b", 0, 0.5, 0.5], ["Co", "4g", 0, 0.2852, 0]], "relaxed_in": "r²SCAN", "starting_structure": "a calculated one from the Alexandria database"}, "ground_state": {"method": "r²SCAN", "program": "dft", "energy_above_hull_meV_per_atom": 125, "magnetic_order": "antiferromagnetic", "kind_of_order_is_decided_in_this_method": false}, "notes_on_the_results": {"notes": ["By Löwdin's projections, Nb's d orbitals hold 4.67 electrons, and dxy + dx²−y² − (dxz + dyz)/2 − dz² is 0.00, with z along the axis of Vzz. These counts move charge from anions to cations, so they compare only between sites with like neighbours, and to about 0.03 electron. A positive imbalance makes Vzz more positive, but uneven p orbitals, which aren't counted, often outweigh it.", "At Sc and Co, a coarser mesh of k-points may change the gradient by up to a quarter, or by 0.04 × 10²¹ V/m² where it is small.", "Where the asymmetry is near 1, Vzz's sign and axis say little.", "The remaining notes are on the crystal's structure and ground state.", "The magnetic order is undecided, since the lowest states are too close to rank with confidence. DFT often gives a metal weak moments that the real one lacks, so this one's may not be real."]}, "run_times": {"this_property": ["r²SCAN single point with electric field gradients, 2 runs (10 atoms, spin-polarised): 52 s (1,152 k-points) and 1.9 min (2,304 k-points) on 16 vCPUs (AMD EPYC).", "r²SCAN single point (10 atoms, 540 k-points, spin-polarised): 45 s on 16 vCPUs (AMD EPYC).", "Together these used 56 vCPU-minutes."]}}